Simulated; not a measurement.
{"formula": "K7CaLu2B15O30", "space_group": "R32", "property": "electric field gradients and quadrupole couplings", "method": {"name": "r²SCAN", "program": "dft", "known_error": "In our tests on 74 crystals, 83 quadrupole couplings of various elements lay typically 10% from the measured ones, and within 25% four times in five, though small ones can be far off."}, "notes": ["The gradients are for atoms at rest. Vzz is the tensor's principal value of largest size. A coupling is the size of eQVzz/h, for the isotope's tabulated quadrupole moment Q (Stone, IAEA, INDC(NDS)-0833, 2021). A site's number counts its element's sites in the structure's order.", "Spin–orbit coupling is left out, which can move the gradients at and beside Lu. In our tests it moved some heavy elements' by next to nothing, and Bi's in Bi₂Se₃ by over half.", "The remaining notes are on the crystal's structure and ground state.", "The gap in r²SCAN is typically 20 to 30% too narrow, by our tests."], "structure": {"cell": {"a": 13.16, "c": 14.889}, "sites": [["K", "3a", 0, 0, 0], ["K", "9d", 0.4896, 0, 0], ["K", "9e", 0.4627, 0, 0.5], ["Ca", "3b", 0, 0, 0.5], ["Lu", "6c", 0, 0, 0.2796], ["B", "9d", 0.7493, 0, 0], ["B", "18f", 0.0806, 0.5541, 0.2754], ["B", "18f", 0.0958, 0.8699, 0.1384], ["O", "18f", 0.0026, 0.8164, 0.08], ["O", "18f", 0.0074, 0.484, 0.2055], ["O", "18f", 0.0343, 0.5964, 0.3386], ["O", "18f", 0.0522, 0.142, 0.6139], ["O", "18f", 0.0582, 0.1602, 0.2041]], "relaxed_in": "r²SCAN", "starting_structure": "a measured one from the Crystallography Open Database"}, "values": {"sites": {"K1": {"Vzz_1e21_V_per_m2": 1.06, "asymmetry": 0.0, "isotope": "39K", "quadrupole_coupling_size_MHz": 1.55, "highest_NQR_line_MHz": 0.773}, "K2": {"Vzz_1e21_V_per_m2": -2.92, "asymmetry": 0.13, "isotope": "39K", "quadrupole_coupling_size_MHz": 4.26, "highest_NQR_line_MHz": 2.14}, "K3": {"Vzz_1e21_V_per_m2": -2.11, "asymmetry": 0.57, "isotope": "39K", "quadrupole_coupling_size_MHz": 3.08, "highest_NQR_line_MHz": 1.62}, "Ca": {"Vzz_1e21_V_per_m2": -4.16, "asymmetry": 0.0, "isotope": "43Ca", "quadrupole_coupling_size_MHz": 4.1, "highest_NQR_line_MHz": 0.879}, "Lu": {"Vzz_1e21_V_per_m2": -7.29, "asymmetry": 0.0, "isotope": "175Lu", "quadrupole_coupling_size_MHz": 615, "highest_NQR_line_MHz": 132}, "B1": {"Vzz_1e21_V_per_m2": -0.33, "asymmetry": 0.01, "Vzz_axis": "at 50° to its shortest bond (to O)", "isotope": "11B", "quadrupole_coupling_size_MHz": 0.32, "highest_NQR_line_MHz": 0.16}, "B2": {"Vzz_1e21_V_per_m2": 2.56, "asymmetry": 0.46, "Vzz_axis": "at 90° to its shortest bond (to O)", "isotope": "11B", "quadrupole_coupling_size_MHz": 2.51, "highest_NQR_line_MHz": 1.3}, "B3": {"Vzz_1e21_V_per_m2": 2.54, "asymmetry": 0.47, "Vzz_axis": "at 89° to its shortest bond (to O)", "isotope": "11B", "quadrupole_coupling_size_MHz": 2.5, "highest_NQR_line_MHz": 1.29}, "O1": {"Vzz_1e21_V_per_m2": 8.26, "asymmetry": 0.18, "isotope": "17O", "quadrupole_coupling_size_MHz": 5.12, "highest_NQR_line_MHz": 1.52}, "O2": {"Vzz_1e21_V_per_m2": 7.52, "asymmetry": 0.6, "isotope": "17O", "quadrupole_coupling_size_MHz": 4.65, "highest_NQR_line_MHz": 1.32}, "O3": {"Vzz_1e21_V_per_m2": 8.19, "asymmetry": 0.18, "isotope": "17O", "quadrupole_coupling_size_MHz": 5.07, "highest_NQR_line_MHz": 1.51}, "O4": {"Vzz_1e21_V_per_m2": -6.22, "asymmetry": 0.61, "isotope": "17O", "quadrupole_coupling_size_MHz": 3.85, "highest_NQR_line_MHz": 1.09}, "O5": {"Vzz_1e21_V_per_m2": -6.42, "asymmetry": 0.59, "isotope": "17O", "quadrupole_coupling_size_MHz": 3.97, "highest_NQR_line_MHz": 1.12}}}, "ground_state": {"method": "r²SCAN", "program": "dft", "energy_above_hull_meV_per_atom": 0, "magnetic_order": "none"}, "notes_on_the_results": {"notes": ["By Löwdin's projections, B1's p orbital along the axis of Vzz holds 0.58 electrons, and the two across it 0.59 each on average; B2's p orbital along the axis of Vzz holds 0.55 electrons, and the two across it 0.62 each on average; B3's p orbital along the axis of Vzz holds 0.56 electrons, and the two across it 0.63 each on average. These counts move charge from anions to cations, so they compare only between sites with like neighbours, and to about 0.03 electron. In our tests an imbalance of under 0.2 electron followed the gradient poorly."]}, "run_times": {"this_property": ["r²SCAN single point with electric field gradients (55 atoms, 54 k-points): 27 s on 16 vCPUs (AMD EPYC).", "r²SCAN single point (55 atoms, 54 k-points): 34 s on 16 vCPUs (AMD EPYC).", "Together these used 16 vCPU-minutes."]}}